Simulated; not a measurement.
{"formula": "Pd8AuGe2", "space_group": "Immm", "property": "electric field gradients and quadrupole couplings", "method": {"name": "r²SCAN", "program": "our DFT code", "known_error": "These runs use's own PAW data, which differ from the ground state's."}, "notes": ["The gradients are for atoms at rest. Vzz is the tensor's principal value of largest size. A coupling is the size of eQVzz/h, for the isotope's tabulated quadrupole moment Q (Stone, IAEA, INDC(NDS)-0833, 2021). A site's number counts its element's sites in the structure's order.", "Spin–orbit coupling is left out, which can move the gradients at and beside Au. In our tests it moved some heavy elements' by next to nothing, and Bi's in Bi₂Se₃ by over half."], "caution": "Some of these results are doubtful; see the notes after them.", "structure": {"cell": {"a": 4.01, "b": 7.007, "c": 12.05}, "sites": [["Pd", "4g", 0, 0.3043, 0], ["Pd", "4i", 0, 0, 0.1525], ["Pd", "8l", 0, 0.2205, 0.337], ["Au", "2b", 0, 0.5, 0.5], ["Ge", "4j", 0.5, 0, 0.3142]], "relaxed_in": "r²SCAN", "starting_structure": "a calculated one from the Alexandria database"}, "values": {"sites": {"Pd1": {"Vzz_1e21_V_per_m2": 2.93, "asymmetry": 0.67, "isotope": "105Pd", "quadrupole_coupling_size_MHz": 46.8, "highest_NQR_line_MHz": 13.1}, "Pd2": {"Vzz_1e21_V_per_m2": -1.82, "asymmetry": 0.82, "isotope": "105Pd", "quadrupole_coupling_size_MHz": 29.0, "highest_NQR_line_MHz": 7.91}, "Pd3": {"Vzz_1e21_V_per_m2": -4.36, "asymmetry": 0.8, "isotope": "105Pd", "quadrupole_coupling_size_MHz": 69.6, "highest_NQR_line_MHz": 19.0}, "Au": {"Vzz_1e21_V_per_m2": 2.97, "asymmetry": 0.12, "Vzz_axis": "along b", "isotope": "197Au", "quadrupole_coupling_size_MHz": 39.3, "highest_NQR_line_MHz": 19.7}, "Ge": {"Vzz_1e21_V_per_m2": 3.44, "asymmetry": 0.82, "isotope": "73Ge", "quadrupole_coupling_size_MHz": 16.3, "highest_NQR_line_MHz": 2.56}}}, "ground_state": {"method": "r²SCAN", "program": "our DFT code", "energy_above_hull_meV_per_atom": 27, "magnetic_order": "none"}, "notes_on_the_results": {"notes": ["At Au, a coarser mesh of k-points changes the gradient by 7%.", "By Löwdin's projections in our DFT code, Au's d orbitals hold 9.70 electrons, and dxy + dx²−y² − (dxz + dyz)/2 − dz² is +0.01, with z along the axis of Vzz. These counts move charge from anions to cations, so they compare only between sites with like neighbours, and to about 0.03 electron. A positive imbalance makes Vzz more positive, but uneven p orbitals, which aren't counted, often outweigh it.", "The gradient at Pd1, Pd2 and Pd3 is what is left of large parts that cancel. In our repeats of gradients over 0.3 × 10²¹ V/m² that passed our other checks, our DFT code's and VASP's sizes differed by over a quarter at 3 of 36 sites of Pd.", "The gradient at Au is less sure than the known error says. Those of linear gold(I) were 11 to 38% too small, and those of square-planar gold(III) up to 1.9 mm/s off, most of all where the measured one is near zero.", "At Pd1, Pd2, Pd3 and Ge, a coarser mesh of k-points may change the gradient by up to a quarter, or by 0.04 × 10²¹ V/m² where it is small.", "Where the asymmetry is near 1, Vzz's sign and axis say little."]}, "run_times": {"this_property": ["Our DFT code, r²SCAN single point with electric field gradients (11 atoms, 1,152 k-points): 2.1 min on 4 vCPUs (Intel Xeon).", "Our DFT code, r²SCAN single point with electric field gradients on a coarser k-mesh as a check (11 atoms, 480 k-points): 64 s on 4 vCPUs (Intel Xeon).", "Our DFT code, r²SCAN single point (11 atoms, 480 k-points): 28 s on 4 vCPUs (AMD EPYC).", "Together these used 14 vCPU-minutes."]}}